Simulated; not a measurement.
{"formula": "NaHSO4", "space_group": "P2_1/c", "property": "Seebeck coefficient against doping and temperature", "of": {"carriers": "holes"}, "method": {"name": "Boltzmann equation at a constant relaxation time, on HSE06's bands with spin–orbit coupling, as our own script fitted them to its levels and r²SCAN's", "program": "The DFT code and BoltzTraP2 26.3.1", "known_error": "In our only tests with gaps over 1 eV in r²SCAN, on three oxides and TiCoSb, whose gaps reach 2.2 eV, it fell short of all 14 measured coefficients, typically by a third. Our checks add no k-points between the lines that a note describes, so a value can occasionally be off by several times what they show, above all where many bands cross near an edge, as in a supercell."}, "notes": ["Each mass is that of one parabolic band with as many holes and the same conductivity or Seebeck coefficient.", "The values without an axis are for grains of all orientations side by side. In so low a symmetry the axes are the conductivity's principal ones, which are found anew at each doping and temperature.", "While one sign of carrier conducts, the coefficient depends on how the relaxation time changes with energy, and not on its length. The second set of values has scattering in proportion to the density of states, which in doped crystals missed measurements by more, nearly always falling short, and sometimes had the wrong sign.", "Doping only moves the Fermi level in the static crystal's bands, which is crude at 10²¹ per cm³. Phonon drag and polarons are left out, and whether the crystal can be so doped or so heated isn't calculated.", "The remaining notes are on the crystal's structure and ground state.", "The gap in r²SCAN is typically 20 to 30% too narrow, by our tests."], "caution": "Some of these results are doubtful; see the notes after them.", "structure": {"cell": {"a": 5.128, "b": 7.522, "c": 9.292, "beta": 113.06}, "sites": [["Na", "4e", 0.0132, 0.0059, 0.2968], ["H", "4e", 0.3885, 0.542, 0.6256], ["S", "4e", 0.4038, 0.2244, 0.0628], ["O", "4e", 0.2291, 0.1237, 0.5607], ["O", "4e", 0.2831, 0.067, 0.1323], ["O", "4e", 0.2983, 0.7447, 0.3349], ["O", "4e", 0.3641, 0.1698, 0.9038]], "relaxed_in": "r²SCAN", "starting_structure": "a calculated one from the Materials Project"}, "values": {"net_doping_per_cm3": [1e+18, 1e+19, 1e+20, 1e+21], "seebeck_coefficient_microvolt_per_K": {"300 K": [808, 610, 411, 209], "600 K": [837, 638, 440, 239], "900 K": [853, 654, 456, 255]}, "seebeck_coefficient_with_scattering_by_density_of_states_microvolt_per_K": {"300 K": [800, 602, 403, 202], "600 K": [834, 636, 437, 236], "900 K": [852, 654, 455, 254]}, "seebeck_coefficient_by_axis_microvolt_per_K": {"best conducting": {"300 K": [804, 605, 406, 204], "600 K": [832, 634, 435, 234], "900 K": [847, 649, 450, 249]}, "second": {"300 K": [805, 606, 408, 206], "600 K": [832, 633, 435, 233], "900 K": [848, 650, 451, 250]}, "third": {"300 K": [858, 659, 460, 259], "600 K": [878, 679, 481, 280], "900 K": [887, 689, 490, 289]}}, "conductivity_over_relaxation_time_1e18_per_ohm_m_s": {"300 K": [0.0015, 0.015, 0.15, 1.5], "600 K": [0.00088, 0.0088, 0.087, 0.82], "900 K": [0.00058, 0.0058, 0.058, 0.55]}, "conductivity_over_relaxation_time_by_axis_1e18_per_ohm_m_s": {"best conducting": {"300 K": [0.0035, 0.035, 0.34, 3.2], "600 K": [0.0019, 0.019, 0.19, 1.8], "900 K": [0.0012, 0.012, 0.12, 1.2]}, "second": {"300 K": [0.00083, 0.0083, 0.083, 0.77], "600 K": [0.00046, 0.0046, 0.045, 0.43], "900 K": [0.0003, 0.003, 0.029, 0.28]}, "third": {"300 K": [0.00034, 0.0034, 0.034, 0.35], "600 K": [0.00028, 0.0028, 0.028, 0.28], "900 K": [0.00022, 0.0022, 0.022, 0.22]}}, "fermi_level_below_the_valence_band_top_eV": {"300 K": [-0.2, -0.14, -0.08, -0.02], "600 K": [-0.45, -0.33, -0.21, -0.08], "900 K": [-0.7, -0.52, -0.34, -0.16]}, "conductivity_mass_in_electron_masses": {"300 K": [18, 18, 18, 19], "600 K": [32, 32, 32, 34], "900 K": [48, 48, 49, 51]}, "seebeck_mass_in_electron_masses": {"300 K": [11, 11, 11, 10], "600 K": [7.1, 7.1, 7.1, 6.7], "900 K": [5.4, 5.4, 5.3, 5.1]}, "highest_power_factor_over_relaxation_time_1e10_W_per_m_K2_s": {"300 K": 6.3, "600 K": 4.7, "900 K": 3.6}, "doping_at_that_power_factor_per_cm3": {"300 K": 1e+21, "600 K": 1e+21, "900 K": 1e+21}, "seebeck_coefficient_at_that_power_factor_microvolt_per_K": {"300 K": 209, "600 K": 239, "900 K": 255}, "gap_of_these_bands_eV": 7.65}, "ground_state": {"method": "r²SCAN", "program": "dft", "energy_above_hull_meV_per_atom": 0, "magnetic_order": "none"}, "notes_on_the_results": {"notes": ["The holes are so heavy that they may hop rather than move in bands, which the calculation assumes.", "The bands are r²SCAN's, corrected by a fit to HSE06's own levels at 38 k-points. Near the edges the fit misses a point that is left out of it by about 1 meV, on average.", "The bands have a gap of 7.65 eV, against a gap of 6.46 eV in r²SCAN with spin–orbit coupling.", "Within 0.3 eV of their top, the valence bands have maxima at the zone-boundary point k = (0.5, 0, 0) (one valley), at the zone-boundary point k = (0, 0.5, 0) (one valley, 0.01 eV lower) and at the zone-boundary point k = (0, 0.5, 0.5) (one valley, shared by 2 bands, 0.09 eV lower). Here k is in the reciprocal axes of the conventional cell. Valleys with a barrier of under 15 meV between them count as one. Where two bands cross, the interpolation can make the crossing look like a valley.", "The sums count the calculated bands' states within 1.2 eV of the band edges, with BoltzTraP2's limit on the Fermi function's argument (fd._FD_XMAX) set to 60. For the second set, our script finds the mean squared velocity at each energy in bins of 0.005 meV, on up to eight randomly shifted k-meshes.", "BoltzTraP2 interpolated the bands from 321 k-points that symmetry leaves distinct, and misses further points near the edges by about 1 meV. The crystal's lattice planes lie up to 8.5 Å apart, so each k-point near a band edge was put on a line of 16 across the zone, at right angles to those planes. As a check, the sums were repeated with lines of half as many, and with a Fourier series that is smoother from one line to the next, each time with other random shifts. That changes the given tables of Seebeck coefficients and conductivities by 4% or less, with a coefficient's size taken as at least 86 μV/K and at most 500.", "The highest power factor is sought among the dopings of 10¹⁷ to 10²¹ per cm³ that give the coefficient the carriers' own sign, and leave the Fermi level within 0.5 eV of the gap. At 300, 600 and 900 K it is still rising at one of those limits."]}, "run_times": {"this_property": ["r²SCAN+SOC single point with band energies, 5 runs (28 atoms, 36 k-points): from 12 s (bands at 4 k-points) to 54 s (bands at 73 k-points) on 16 vCPUs (AMD EPYC), summing to 2.1 min.", "Gaussian-process model of a hybrid's correction to the bands, 3 runs: 1 to 2 s each on 4 vCPUs (AMD EPYC), summing to 4 s.", "HSE06+SOC single point with band energies, 3 runs (28 atoms, 18 k-points, light settings): from 53 s to 76 s (both of those: bands at 9 k-points) on 32 vCPUs (AMD EPYC), summing to 3.1 min.", "r²SCAN+SOC single point with band energies, 3 runs (28 atoms, 36 k-points): from 62 s (bands at 75 k-points) to 3.4 min (bands at 74 k-points) on 16 vCPUs (Intel Xeon), summing to 5.9 min.", "BoltzTraP2, band interpolation and Boltzmann transport, 3 runs (28 atoms, 14 bands): from 25 s to 29 s (both of those: 321 irreducible k-points) on 4 vCPUs (Intel Xeon), summing to 81 s.", "BoltzTraP2, band interpolation and search for valleys (28 atoms, 14 bands, 103 irreducible k-points): 2 s on 4 vCPUs (Intel Xeon).", "Together these used 3.9 vCPU-hours."]}}